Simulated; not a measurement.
{"formula": "Ba2NdIrO6", "space_group": "Fm-3m", "property": "optical response and colour of a metal", "method": {"name": "r²SCAN", "program": "our DFT code", "known_error": "In our tests on 21 metals, its reflectance near 633 nm missed the measured one by 4 percentage points in the median, but by 19 to 28 in copper, TiN and AuAl₂, and in an earlier test by 38 in VN."}, "notes": ["The spectrum is that of independent particles, without local fields or spin–orbit coupling. The free electrons' damping isn't calculated, but taken as 0.1 eV. The transitions between bands are smeared by 0.1 eV, and their lifetimes, which would smooth peaks and dips, are left out.", "A reflectance is a flat surface's at normal incidence, and the colour is that of its mirror reflection in daylight. They and ε are means over polarisations. The film is free-standing and has that mean ε, and the sunlight is AM1.5G. The sphere is far smaller than the wavelength, and a value for a range is a mean over photon energy. The dip is the lowest clear local minimum from 390 to 750 nm, and its place is only rough.", "These are the figures of the magnetic order that is given, and can change much with that order. The plasma energy and colour can be far off if the moments are false. The 4f electrons of Nd are held in the core, so every transition from or to them is missing.", "The lowest plasmon is taken as the first energy at which ε₁ rises through zero with an ε₂ under 2, or under 5 if that zero is sharp. The strongest peak of energy loss can lie far higher.", "The remaining notes are on the crystal's structure and ground state.", "Nd is calculated as trivalent, with its 4f electrons held in the core, so their moment and levels are left out. Its PAW file is pslibrary's, regenerated with an added f projector that was set by agreement with VASP.", "Without a U, r²SCAN can turn an insulating oxide or halide with moments into a metal.", "The ground state's values with spin–orbit coupling are our DFT code's without it, plus the changes that VASP finds in r²SCAN, since our DFT code can't add it with our PAW files that hold 4f electrons in the core.", "The magnetic orders were compared without spin–orbit coupling, which is strong on Ir, and can change which is lowest.", "r²SCAN can give a metal moments that are too large, or that the real one lacks, and can choose the wrong order."], "caution": "The crystal's structure or ground state is in some doubt; see the notes after the results.", "structure": {"cell": {"a": 8.52}, "sites": [["Ba", "8c", 0.25, 0.25, 0.25], ["Nd", "4a", 0, 0, 0], ["Ir", "4b", 0.5, 0.5, 0.5], ["O", "24e", 0.2701, 0, 0]], "relaxed_in": "r²SCAN", "starting_structure": "a calculated one from the Materials Project"}, "values": {"unscreened_plasma_energy_of_free_electrons_eV": 1.92, "lowest_plasmon_eV": 0.96, "interband_onset_eV": null, "width_of_clear_window_above_plasmon_eV": 1.49, "reflectance_percent": {"450 nm": 28, "550 nm": 18, "633 nm": 15, "650 nm": 15}, "permittivity_at_633_nm": {"ε1": 5.2, "ε2": 0.22}, "dip_in_reflectance": {"wavelength_nm": 400, "reflectance_percent": 9}, "interband_ε2": {"0.5 eV": 1.6, "0.75 eV": 0.26, "1 eV": 0.05, "1.25 eV": 0.0, "1.5 eV": 0.0, "2 eV": 0.25, "3 eV": 2.4, "5 eV": 0.74}, "colour_CIELAB": {"L*": 49, "a*": 0, "b*": -13, "C*": 13}, "sunlight_absorbed_by_an_opaque_piece_percent": 79, "daylight_through_a_10_nm_film_percent": 85, "absorption_of_a_small_sphere_in_water_um2_per_um3": {"400 to 700 nm": 7.9, "700 to 1350 nm": 1.1}, "mean_interband_ε2_from_800_to_2500_nm": 0.21}, "ground_state": {"method": "r²SCAN", "program": "our DFT code", "energy_above_hull_meV_per_atom": 0, "magnetic_order_without_4f_moments": "ferromagnetic"}, "notes_on_the_results": {"notes": ["With the transitions between bands, the lowest plasmon lies at 0.96 eV, where the mean ε₁ rises through zero and ε₂, with the free electrons' part, is 0.46.", "Up to 8 eV, the mean ε₂ of the transitions between bands has local peaks of 6.2 at 2.8 eV and 7.6 at 6.6 eV. It is already over 1 at 0.3 eV, the lowest energy that is looked at, so no onset is given. But it falls under 1 higher up. Counting only energies below 5 eV, it stays there longest from 0.56 eV, and that stretch ends at 2.45 eV. It stays under 1 from the plasmon up to 2.45 eV, which is a clear window of 1.49 eV.", "Between 0.5 and 5 eV, a small sphere of it in water absorbs with its most prominent peak at 0.76 eV, where its cross-section for each volume is 76 μm² per μm³ and ε is −3.4 + 1.1i. The sphere's plasmon needs ε₁ near −3.5 and a small ε₂.", "The remaining notes are on the crystal's structure and ground state.", "The Ir ions lie on a symmetry axis and, by a rough count from the net moment, may have their d level partly filled. Uniform strains that split it led to no clearly lower state, but no run started from a Jahn–Teller distortion that alternates from ion to ion. So r²SCAN could have missed a gap that needs such a distortion, or an order of the orbitals or charges.", "By the formula's charges, its Ir has four 5d electrons, and in an octahedron spin–orbit coupling usually leaves such an ion with no moment (J = 0). So the real crystal may well have no moments on Ir, and no order of them. In our tests K₂OsBr₆ and Ba₂YIrO₆ kept their moments even with the coupling, though both are really non-magnetic (Warzanowski et al., doi:10.1103/PhysRevB.108.125120, 2023; and Hammerath et al., arXiv:1707.06027, 2017)."]}, "run_times": {"this_property": ["Our DFT code, r²SCAN single point with independent-particle optics (10 atoms, 8×8×8 k-mesh, 68 empty bands, spin-polarised): 16 min on 4 vCPUs (AMD EPYC)."]}}